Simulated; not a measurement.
{"formula": "Y5Zn4Al", "space_group": "P4/mmm", "property": "surface energy and work function", "of": {"face": "(0 0 1)", "terminations": ["Y, with Zn at 1.77 Å, Y at 3.56 Å, Zn at 5.36 Å, Y at 7.13 Å, Zn at 8.90 Å, Y at 10.68 Å and Al at 12.54 Å beneath it as cut", "Zn, with Y at 1.78 Å and Al at 3.64 Å beneath it as cut"]}, "method": {"name": "r²SCAN on a slab", "program": "dft", "known_error": "In our r²SCAN tests, work functions were 0.2 eV too low on average and up to 0.7 (37 faces of 16 crystals), and five elements' mean surface energies within 21% of measurement; compounds' are untested."}, "notes": ["The surface stress is rough: in our test on one face of a metal, it went from 0.8 to 1.9 N/m with the mesh and the thickness.", "The cut breaks 31.5 Y–Zn (3.08 Å) and 7.9 Y–Y (3.55 Å) bonds per nm², for the two new faces together.", "The slab's two sides differ, so its energy and stress are their means, and any pair of numbers is in the order of the terminations.", "The slab is bare and stoichiometric. A learned potential (PET-OMat) chose its cut and starting positions, from which r²SCAN relaxed it, with its middle held. A reconstruction may have been missed, and no other thickness was tried."], "values": {"mean_surface_energy_J_per_m2": 1.37, "work_function_eV": [3.09, 4.23], "mean_tensile_surface_stress_averaged_over_directions_N_per_m": 0.9, "outer_atoms_move_out_from_slab_middle_A": [{"Y": -0.12}, {"Zn": -0.05}]}, "structure": {"cell": {"a": 3.565, "c": 17.959}, "sites": [["Y", "1a", 0, 0, 0], ["Y", "2g", 0, 0, 0.1985], ["Y", "2g", 0, 0, 0.3963], ["Zn", "2h", 0.5, 0.5, 0.0998], ["Zn", "2h", 0.5, 0.5, 0.2973], ["Al", "1d", 0.5, 0.5, 0.5]], "relaxed_in": "r²SCAN", "starting_structure": "a calculated one from the Alexandria database", "slab": {"atoms": 10, "thickness_A": 18.0, "surface_cell": {"a": 3.56, "b": 3.56, "gamma": 90.0}}}, "ground_state": {"method": "r²SCAN", "program": "dft", "energy_above_hull_meV_per_atom": 2, "magnetic_order": "none"}, "notes_on_the_results": {"notes": ["Another cut of this face gives 1.39 J/m², as the mean of its two sides."]}, "run_times": {"this_property": ["The learned potential PET-OMat, first guess at the structure, which DFT may not use (10 atoms): 7 s on 4 vCPUs (Intel Xeon).", "The learned potential PET-OMat, screening and relaxations of candidate slabs, 3 runs (at most 112 atoms): from 23 s (1 face) to 5.4 min (15 faces) on 16 vCPUs (AMD EPYC), summing to 6.2 min.", "r²SCAN relaxation in a fixed cell, 4 runs (cell with vacuum): from 8 s (10 atoms, 121 k-points, 3 steps) to 89 s (30 atoms, 33 k-points, 5 steps) on 16 vCPUs (Intel Xeon), summing to 3.0 min.", "r²SCAN single point, 5 runs: from 12 s (10 atoms, 1,024 k-points) to 61 s (50 atoms, 44 k-points, cell with vacuum) on 16 vCPUs, summing to 3.0 min.", "r²SCAN single point, 2 runs (10 atoms, 256 k-points, cell with vacuum): 44 to 52 s each on 4 vCPUs (Intel Xeon).", "Together these used 3.4 vCPU-hours.", "These runs were for 4 cuts of its faces together."]}}